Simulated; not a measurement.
{"formula": "RbScW2O8", "space_group": "P-3m1", "property": "band gap", "method": {"name": "HSE06, without phonons or spin–orbit coupling, but for the values that name the coupling", "program": "dft"}, "notes": ["The change that spin–orbit coupling makes to the gap is from HSE06 made self-consistent with it."], "values": {"band_gap_eV": 5.75, "gap_type": "indirect", "valence_top_at": "M", "conduction_bottom_at": "Γ", "least_direct_gap_eV": 5.82, "least_direct_gap_at": "Γ", "band_gap_with_spin_orbit_eV": 5.7, "least_direct_gap_with_spin_orbit_eV": 5.77}, "structure": {"cell": {"a": 5.833, "c": 7.541}, "sites": [["Rb", "1a", 0, 0, 0], ["Sc", "1b", 0, 0, 0.5], ["W", "2d", "1/3", "2/3", 0.2591], ["O", "2d", "1/3", "2/3", 0.0286], ["O", "6i", 0.1654, 0.8346, 0.3341]], "relaxed_in": "r²SCAN", "starting_structure": "a calculated one from the Materials Project"}, "ground_state": {"method": "r²SCAN", "program": "dft", "energy_above_hull_meV_per_atom": 6, "band_gap_eV": 4.6, "band_gap_with_spin_orbit_eV": 4.54, "magnetic_order": "none"}, "notes_on_the_results": {"notes": ["The remaining notes are on the crystal's structure and ground state.", "The crystal lies 6 meV per atom above another structure of this formula, one from the Materials Project in space group C2/c."], "on_the_method": {"known_error": "In our tests on 35 oxides of early transition metals to which it gave over 4 eV, HSE06's gap was always wider than the measured one, mostly an edge of absorption, by 1.0 eV on average."}}, "run_times": {"this_property": ["HSE06 single point with band energies, 2 runs (12 atoms): 10 s (36 k-points, bands at 3 k-points) and 11 s (18 k-points, bands at 1 k-point) on 16 vCPUs (AMD EPYC).", "HSE06+SOC single point with band energies (12 atoms, 18 k-points, bands at 1 k-point): 66 s on 16 vCPUs (AMD EPYC).", "Together these used 23 vCPU-minutes."]}}